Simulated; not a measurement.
{"formula": "Xe", "space_group": "P6_3/mmc", "property": "orbital make-up of the electronic states", "method": {"name": "r²SCAN+rVV10, with Löwdin's projections of the states", "program": "our DFT code", "known_error": "In our tests on 61 crystals, our DFT code and VASP agreed within 0.05 eV on a centre and 1 point on a share nine times in ten, but another choice of orbitals often changes a share by 10 to 60% of itself, and typically moves a centre by 0.1 eV, or by 0.3 for an early metal's d and 0.7 for a metal's p."}, "notes": ["Our DFT code projects the states on free atoms' orbitals, made orthogonal by Löwdin's method, and our own script averages over energy, so counts and shares are approximate.", "A shell's centre is the mean energy of the middle 80% of its filled states, over all its element's atoms, and its marks are the means around their 10% and 90% points. Its count includes its share of the bonds, so a formally empty shell has one too.", "Energies are from the valence-band top, and states are counted down to −17 eV. A shell may have gaps between its marks, so its centre is a mean and needn't be a level. Weight in a distant band can pull a mark far out, and the centre too.", "The shares of the highest filled and the lowest empty state are means over any states that are degenerate with them. Those within 0.3 eV can differ, since a flatter band nearby can outweigh that state.", "These states are calculated without spin–orbit coupling, which would split Xe 5p.", "The remaining notes are on the crystal's structure and ground state.", "In a crystal of molecules, the gap in r²SCAN+rVV10 was typically 35 to 45% narrower than by G₀W₀ in our tests.", "With spin–orbit coupling a gap in r²SCAN+rVV10 is usually too narrow, so it needn't be nearer the real one than the gap without."], "caution": "Some of these results are doubtful; see the notes after them.", "structure": {"cell": {"a": 4.326, "c": 7.063}, "sites": [["Xe", "2c", "1/3", "2/3", 0.25]], "relaxed_in": "r²SCAN+rVV10", "starting_structure": "a calculated one from the Materials Project"}, "values": {"filled_shells": {"Xe 5p": {"electrons_per_atom": 6.0, "centre_eV": -0.75, "lower_mark_eV": -1.5, "upper_mark_eV": -0.2}}, "shares_within_0.3_eV_of_the_valence_band_top_percent": {"Xe 5p": 100}, "shares_within_0.3_eV_of_the_conduction_band_bottom_percent": {"the rest": 100}, "shares_of_the_highest_filled_state_percent": {"Xe 5p": 100}, "shares_of_the_lowest_empty_state_percent": {"the rest": 100}}, "ground_state": {"method": "r²SCAN+rVV10", "program": "our DFT code", "energy_above_hull_meV_per_atom": 0, "magnetic_order": "none"}, "notes_on_the_results": {"notes": ["The rest of the states lies in shells that aren't named, such as most elements' outer s, or in no orbital, as between the atoms. At the conduction-band bottom it is so large that the named shells are a poor description."]}, "run_times": {"this_property": ["Our DFT code, r²SCAN+rVV10 single point with density of states (2 atoms, 196 k-points, 1,800-point k-mesh for the density of states): 7 s on 4 vCPUs (AMD EPYC)."]}}